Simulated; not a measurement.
{"formula": "VOF3", "space_group": "Cmc2_1", "property": "one free layer's structure and bands, and the energy to peel it off the crystal", "method": {"name": "r²SCAN+rVV10, with HSE06 for the gap that is marked so", "program": "dft", "known_error": "In our tests its exfoliation energies lay within the wide scatter of measurements for three crystals and 35% under the one measurement for a fourth, the gaps of 11 monolayers were on average a fifth narrower than tunnelling spectra give on a substrate (which itself narrows them), and the ionisation energies of three dichalcogenides were within 0.15 eV of the usual values on a substrate, so that with the narrow gaps their affinities came out 0.4 to 0.6 eV too large, while wide-gap BN's ionisation energy was 1.5 eV too small. Those tests were all without HSE06."}, "notes": ["Energies are for each Å² that the layer has in the crystal.", "X lies along the layer's a, and Y along its b.", "The layer's values leave out spin–orbit coupling.", "The shortest contact between the crystal's layers is F–F.", "The layer was relaxed with about 14 Å of vacuum between its images, keeping its symmetry, and wasn't tested for distortions or unstable vibrations. Its cell is converged to about 0.3% by its stress, with any steps made between relaxations in fixed cells.", "The space group and the ground state are the bulk crystal's, as are the sizes of the errors in the later notes, though their warnings about the method hold for the layer too.", "The remaining notes are on the crystal's structure and ground state.", "In our tests on thirteen oxides of pentavalent V, the gap in r²SCAN was from 13% narrower than the measured one to 30% wider, and more often wider."], "caution": "Some of these results are doubtful; see the notes after them.", "values": {"exfoliation_energy_meV_per_Å2": 19.3, "exfoliation_energy_meV_per_atom": 59, "layer_band_gap_eV": 3.39, "layer_gap_is_direct": null, "layer_least_direct_gap_eV": 3.45, "layer_least_direct_gap_at": "a point 0.6 of the way from Γ to Y", "layer_band_gap_hse06_eV": 4.7, "layer_ionisation_energy_eV": 10.39, "layer_electron_affinity_eV": 7.0, "layer_magnetic_order": "none", "layer_thickness_between_outermost_nuclei_Å": 3.32, "layer_strain_when_freed_percent": {"least": -3.0, "greatest": -2.3}, "layer_spacing_in_the_crystal_Å": 3.93, "shortest_contact_between_layers_Å": 2.83}, "structure": {"free_layer": {"layer_group_in_its_standard_setting": "pb2_1m", "cell": {"a": 5.355, "b": 5.405, "gamma": 90.0}, "columns": ["element", "x", "y", "height_Å"], "atoms": [["V", 0.0821, 0.2311, 0.0], ["V", 0.5821, 0.7689, 0.0], ["O", 0.3377, 0.9399, 0.0], ["O", 0.8377, 0.0601, 0.0], ["F", 0.1731, 0.2399, -1.66], ["F", 0.6731, 0.7601, -1.66], ["F", 0.4554, 0.4668, 0.0], ["F", 0.9554, 0.5332, 0.0], ["F", 0.1731, 0.2399, 1.66], ["F", 0.6731, 0.7601, 1.66]], "relaxed_in": "r²SCAN+rVV10"}, "bulk_crystal": {"cell": {"a": 7.868, "b": 5.531, "c": 5.521}, "sites": [["V", "4a", 0, 0.2224, 0], ["O", "4a", 0, 0.0189, 0.2051], ["F", "4a", 0, 0.4925, 0.1669], ["F", "8b", 0.2114, 0.2446, 0.912]], "relaxed_in": "r²SCAN+rVV10", "starting_structure": "a calculated one from the Materials Project"}}, "ground_state": {"method": "r²SCAN+rVV10", "program": "dft", "energy_above_hull_meV_per_atom": 12, "magnetic_order": "none"}, "notes_on_the_results": {"notes": ["The layer's gap comes out indirect, with its valence top at Γ and its conduction bottom at Y, but by under 0.1 eV, too little for the method to settle.", "In HSE06, by the DFT code, at the same positions and without spin–orbit coupling, the layer's gap is 4.70 eV, direct or nearly so. The crystal's gap in HSE06 is 4.96 eV.", "The remaining notes are on the crystal's structure and ground state.", "The crystal's relaxation began in space group P2_1 with 10 atoms in the primitive cell, and ended within 0.03 Å of the higher symmetry of space group Cmc2_1.", "The crystal lies 12 meV per atom above another structure of this formula, one from our own calculations in space group P2_1/c."]}, "run_times": {"this_property": ["r²SCAN+rVV10 single point, 7 runs (10 atoms): from 9 s (112 k-points) to 13 s (25 k-points, cell with vacuum) on 4 vCPUs (AMD EPYC), summing to 77 s.", "r²SCAN+rVV10 relaxation in a fixed cell, 6 runs (10 atoms, 16 k-points, cell with vacuum): from 17 s (5 steps) to 32 s (8 steps) on 4 vCPUs (AMD EPYC), summing to 2.2 min.", "r²SCAN+rVV10 single point with band energies (10 atoms, 25 k-points, bands at 43 k-points, cell with vacuum): 9 s on 16 vCPUs (AMD EPYC).", "r²SCAN+rVV10 single point with band energies (10 atoms, 25 k-points, bands at 15 k-points, cell with vacuum): 16 s on 4 vCPUs (AMD EPYC).", "HSE06 single point with band energies, 2 runs (10 atoms): 12 s (40 k-points, bands at 6 k-points) and 16 s (12 k-points, bands at 3 k-points, cell with vacuum) on 16 vCPUs (AMD EPYC).", "Together these used 25 vCPU-minutes."]}}